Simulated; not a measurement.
{"title": "an adsorbed IrF₃ taking F from the terrace, and leaving as IrF₄, on Ir(111) with 9 F on the cell's terrace", "sort": "a metal adatom's uptake of a ligand, and its desorption", "process": "chemical etching, by neutral molecules or atoms in a vacuum, with no ions, light or solvent", "equation": "*IrF₃ + *F → IrF₄(g)", "notation": "A star marks an atom or group that is bound to the metal, and (g) one molecule in the gas. The adatom is written with every ligand that touches it, whether or not that also touches the terrace.", "surface": "Ir(111), with one Ir adatom as *IrF₃, and 9 further F on the terrace in each cell (8.8 per nm²). A learned potential relaxed 240 arrangements, and DFT 3 of the lowest that have just those ligands on the adatom, a further F near it and a whole terrace. The lowest that kept those ligands and the terrace in DFT began the search for paths. But the energies count from a form that r²SCAN+rVV10 puts about 0.06 eV lower. It came from a later check, which compared the minima that DFT had already met with any new ones that a learned potential proposed and DFT relaxed, with the further F at any distance. Another may be lower still.", "series": [{"series": "A metal's adatom takes a ligand from the terrace and desorbs (the element that it takes: F; the atoms of that element that it already has: 3; its other ligands, which are O atoms: 0; the atoms of that element on the cell's terrace: 9)", "what_changes": "the metal and its face", "here": "Ir on Ir(111)"}, {"series": "A metal's adatom takes a ligand from the terrace and desorbs (the metal and its face: Ir on Ir(111); the element that it takes: F; its other ligands, which are O atoms: 0; the atoms of that element on the cell's terrace: 9)", "what_changes": "the atoms of that element that it already has", "here": 3}, {"series": "A metal's adatom takes a ligand from the terrace and desorbs (the metal and its face: Ir on Ir(111); the element that it takes: F; the atoms of that element that it already has: 3; its other ligands, which are O atoms: 0)", "what_changes": "the atoms of that element on the cell's terrace", "here": 9}], "method": {"slab": "The slab was cut from the bulk crystal, with 4 atomic layers. The lowest 2 are held at the bulk's places. For this record DFT relaxed all but the 32 held atoms of the slab's 77 (Ir₆₅F₁₂), in a periodic cell of 10.84 by 10.84 Å at 120° (1.02 nm²) that is 22.5 Å high.", "dft": "Plane-wave PAW DFT, with a cutoff of 570 eV (around which the plane waves fade out), a 3×3 mesh of k-points shifted from Γ by 0.5 and 0.5 of a step, Gaussian smearing of 0.2 eV and a dipole correction. Each gas is one molecule in a box, at the same cutoff. Structures were converged on r²SCAN+rVV10's own forces, to 0.03 eV/Å unless a doubt says otherwise, by our optimiser, in which a learned potential only chooses the next point. Each energy is then a single point with a search for lower electronic states, magnetic ones included. The values in rev-vdW-DF2 and RPBE are such single points on r²SCAN+rVV10's structures, and not those methods' own minima or saddles. RPBE has no dispersion term, so can put a state that dispersion binds, as it does a large adsorbed molecule, far too high.", "search": "Paths were searched with the potential PET-MAD (PET-MAD-S 1.6, learned from r²SCAN without spin), with D3(BJ) added. From 8 choices of reacting atoms it relaxed 384 poses with the bonds half made, tried to climb from 22 of them to saddles, and drove the bonds from 40 other starts, and found 48 paths, repeats included. The choices were of these sorts: with F pulled along the terrace; with F pulled off the terrace. 6 of the lowest paths were then tried in DFT. Each saddle has a negative curvature in DFT, and was followed down on both sides. A lower path, or another reaction altogether, may exist. Beside those counts, a second search from 56 new starts, with another learned potential, offered DFT one further path. A further search with the first potential set a terrace's F down all around the group, and pulled it in from 7 places where it came to rest. That gave no path, or none that looked clearly better, for DFT to follow. The path from those searches leaves out a move of over 1 Å on the terrace. So a learned potential tried 248 hops, turns and uptakes, in search of a whole route, with any minima that the terrace's symmetry or an exchange of like atoms relates taken as one. DFT sized 1 route, by a few steps of relaxation at new minima, and across the proposed modes of new saddles. The record gives the best that DFT then followed, with each saddle converged and followed down on both sides. Not every saddle's vibrations were calculated, and at those without, only a few directions were tested for a second negative curvature.", "zero_point_terms": "They are harmonic, from the vibrations of 8 atoms at and around the reacting bonds, with all the others held.", "warnings": "The optimiser's points go through the program's interface for dynamics, which can warn of a trajectory's energy whenever the search jumps to an unrelated structure. A real change of electronic state at a given structure shows against its single point, and is then listed as a doubt."}, "known_errors": ["This sort of step hasn't been checked against measurements. In a related check of 14 measured bonds of H, O, Cl and I atoms to metals, r²SCAN+rVV10 overbound by a mean 12% (28% in the four with a halogen), where RPBE erred by 5%.", "In 25 such steps whose site and path were searched again, from other seeds and harder, the barrier moved by a mean 0.09 eV (16%). It fell by 0.1 to 0.2 eV in four, and rose by 0.1 to 0.5 eV in six. ", "Energies are electronic ones, extrapolated to no smearing, with no zero-point, thermal or entropy terms and no spin–orbit coupling. They hold for this slab and coverage, and the slab's size wasn't varied for this case.", "The adatom stands for one that a step edge, an ion or earlier etching has supplied, and the cost of making it isn't included. Real metals often etch through a thicker reacted layer, or as dimers and trimers, which weren't calculated.", "In tests on other adsorbates, a slab of six planes bound them more strongly than this one, by a mean 0.11 eV in r²SCAN+rVV10 (5% for CO)."], "doubts": ["The leaving molecule has an open shell, for which semilocal DFT without spin–orbit coupling is less sure. That bears only on the energies to the gas.", "Some of these results are doubtful; see the notes after them."], "reacting_bonds": {"mechanism_searched": "The adatom binds one more F, which may also stay bound to the terrace. The path ends at the adsorbed IrF₄, if that has a minimum, and the desorption is then given only as an energy.", "bonds_to_form": ["Ir65–F72"], "bonds_free_to_break_or_stay": ["Ir54–F72", "Ir58–F72"]}, "outcome": "Two saddles were found on the path. The step's largest rise is from the surface before the step to the products apart. At the path's end the new ligand is on 1 terrace atom.", "values": [{"quantity": "barrier", "definition": "The energy of saddle 2 less that of the surface before the step. It's the path's largest rise from a minimum to a later saddle.", "eV": {"r²SCAN+rVV10": 0.82, "rev-vdW-DF2": 0.85, "RPBE": 0.86}, "agreement": "The slab's 2 methods with dispersion span 0.03 eV, or 4% of r²SCAN+rVV10's value.", "zero_point_term_to_add_eV": {"r²SCAN+rVV10": -0.02}}, {"quantity": "reverse barrier", "definition": "The energy of saddle 2 less that of the path's end. It's the largest such rise on the way back from the path's end, from a minimum that has the new bond, and before any clearly lower one that lacks it.", "eV": {"r²SCAN+rVV10": 0.32, "rev-vdW-DF2": 0.29, "RPBE": 0.2}, "agreement": "The slab's 2 methods with dispersion span 0.03 eV, or 9% of r²SCAN+rVV10's value.", "zero_point_term_to_add_eV": {"r²SCAN+rVV10": -0.03}}, {"quantity": "largest rise", "definition": "Each method's own largest rise from one state to a later one, between the reactants and the products, among the states that it calculated. In r²SCAN+rVV10 it's from the surface before the step to the products apart.", "eV": {"r²SCAN+rVV10": 3.08, "rev-vdW-DF2": 2.73, "RPBE": 1.09}, "agreement": "The slab's 2 methods with dispersion span 0.35 eV, or 11% of r²SCAN+rVV10's value.", "zero_point_term_to_add_eV": {"r²SCAN+rVV10": -0.02}}, {"quantity": "reaction energy", "definition": "The energy of the products apart less that of the surface before the step. It's negative where the step releases energy. The surface after is the lowest of 4 relaxed forms.", "eV": {"r²SCAN+rVV10": 3.08, "rev-vdW-DF2": 2.73, "RPBE": 1.09}, "agreement": "The slab's 2 methods with dispersion agree on the sign, and span 0.35 eV, or 11% of r²SCAN+rVV10's value. RPBE, without dispersion, has the same sign as r²SCAN+rVV10.", "zero_point_term_to_add_eV": {"r²SCAN+rVV10": -0.02}}, {"quantity": "reaction energy before anything leaves", "definition": "The energy of the path's end less that of the surface before the step. The path's end may not be the adsorbed product's lowest form.", "eV": {"r²SCAN+rVV10": 0.5, "rev-vdW-DF2": 0.57, "RPBE": 0.66}, "agreement": "The slab's 2 methods with dispersion agree on the sign, and span 0.07 eV, or 14% of r²SCAN+rVV10's value. RPBE, without dispersion, has the same sign as r²SCAN+rVV10.", "zero_point_term_to_add_eV": {"r²SCAN+rVV10": 0.0}}, {"quantity": "desorption energy of what leaves", "definition": "The energy of the products apart less that of the path's end. It includes the surface's relaxation afterwards, and no barrier to it was searched for. The path's end may not be the adsorbed product's lowest form.", "eV": {"r²SCAN+rVV10": 2.58, "rev-vdW-DF2": 2.16, "RPBE": 0.43}, "agreement": "The slab's 2 methods with dispersion agree on the sign, and span 0.42 eV, or 16% of r²SCAN+rVV10's value. RPBE, without dispersion, has the same sign as r²SCAN+rVV10.", "zero_point_term_to_add_eV": {"r²SCAN+rVV10": -0.02}}, {"quantity": "reaction energy to the lowest adsorbed product found", "definition": "The energy of the lowest adsorbed product found, less that of the surface before the step. It came from a later check, which compared the minima that DFT had already met with any new ones that a learned potential proposed and DFT relaxed. No path to it is given. In it the adatom is on 1 terrace atom, and has F at 1.87 Å (clear of the terrace), F at 1.87 Å (clear of the terrace), F at 1.99 Å (on 1 terrace atom) and F at 1.99 Å (on 1 terrace atom).", "eV": {"r²SCAN+rVV10": 0.28, "rev-vdW-DF2": 0.37, "RPBE": 0.22}, "agreement": "The slab's 2 methods with dispersion agree on the sign, and span 0.09 eV, or 32% of r²SCAN+rVV10's value. RPBE, without dispersion, has the same sign as r²SCAN+rVV10."}, {"quantity": "desorption energy from the lowest adsorbed product found", "definition": "The energy of the products apart less that of this adsorbed product. No barrier to it was searched for.", "eV": {"r²SCAN+rVV10": 2.8, "rev-vdW-DF2": 2.37, "RPBE": 0.86}, "agreement": "The slab's 2 methods with dispersion agree on the sign, and span 0.43 eV, or 15% of r²SCAN+rVV10's value. RPBE, without dispersion, has the same sign as r²SCAN+rVV10."}], "rate_constants": {"about": "log₁₀ of rates in s⁻¹ over one saddle at one site, by harmonic transition-state theory. Each takes its method's energies, and r²SCAN+rVV10's quantum vibrations of the atoms that the zero-point terms cover, with those under 50 cm⁻¹ raised to that. The spread is that of the methods with dispersion. It isn't the whole error, since tunnelling, other paths, anharmonic motion and the other atoms' entropy are left out. None is given where a barrier is too low for the theory, or from a molecule that the method binds by under 3kT. They haven't been checked against measurements, and aren't rates of growth or etching.", "tables": [{"of": "From the surface before the step over saddle 2. The products lie above this saddle, so the whole step can be far slower.", "rates": [{"celsius": 25, "log10_per_second": {"r²SCAN+rVV10": -0.8, "rev-vdW-DF2": -1.4, "RPBE": -1.6}, "spread_in_decades": 0.6}, {"celsius": 250, "log10_per_second": {"r²SCAN+rVV10": 5.0, "rev-vdW-DF2": 4.7, "RPBE": 4.6}, "spread_in_decades": 0.3}, {"celsius": 600, "log10_per_second": {"r²SCAN+rVV10": 8.2, "rev-vdW-DF2": 8.0, "RPBE": 7.9}, "spread_in_decades": 0.2}]}, {"of": "Backwards from the path's end over saddle 2.", "rates": [{"celsius": 25, "log10_per_second": {"r²SCAN+rVV10": 8.0, "rev-vdW-DF2": 8.5, "RPBE": 9.9}, "spread_in_decades": 0.5}, {"celsius": 250, "log10_per_second": {"r²SCAN+rVV10": 10.2, "rev-vdW-DF2": 10.5, "RPBE": 11.3}, "spread_in_decades": 0.3}, {"celsius": 600, "log10_per_second": {"r²SCAN+rVV10": 11.4, "rev-vdW-DF2": 11.6, "RPBE": 12.1}, "spread_in_decades": 0.2}]}]}, "notes": ["In the surface after the step the other adsorbed F atoms are in the lowest arrangement that was relaxed for this record, so the energies to the gas include their rearranging.", "In rev-vdW-DF2 the atoms' moments differ much from r²SCAN+rVV10's in saddle 2."], "states": {"about": "All of these are r²SCAN+rVV10's, unless a key names another method. An atom's number is its place in the cell, and a bonded neighbour is any atom within about 1.3 times the sum of the covalent radii, which at a saddle can be a mere contact. Energies count from the surface before the step, with any arriving gas far away. An imaginary wavenumber is from DFT's curvature along a direction that the optimiser's model gave, so its size is a lower limit. Atoms' moments are Hirshfeld's. Where a molecule has no bound empty level, its LUMO is a state of its box. A d band's centre is taken from 10 eV below the Fermi level to 5 eV above. The dipole is the whole cell's, and is positive where its positive end is on top.", "in_order": [{"state": "the surface before the step", "is": "a minimum", "energy_eV": 0.0, "lengths_Å": {"Ir65–F72": 4.02, "Ir54–F72": 3.3, "Ir58–F72": 1.9}, "bonded_neighbours_Å": {"Ir54": "9 Ir at 2.65 to 2.70", "Ir58": "F72 1.90, 9 Ir at 2.66 to 2.76", "Ir65": "F66 1.85, F67 1.99, F68 2.00, Ir53 2.45, Ir52 2.47", "F72": "Ir58 1.90"}, "bader_charges_e": {"Ir54": 0.06, "Ir58": 0.4, "Ir65": 1.2, "F72": -0.51}, "moments_muB": {"cell": 0.66, "Ir54": 0.0, "Ir58": 0.0, "Ir65": 0.44, "F72": 0.0}, "work_function_eV": 8.05, "d_band_centres_from_the_fermi_level_eV": {"Ir54": -2.5, "Ir58": -2.76, "Ir65": -2.01}, "dipole_e_Å": -1.34}, {"state": "the path's start", "is": "a minimum", "energy_eV": 0.0, "lengths_Å": {"Ir65–F72": 4.02, "Ir54–F72": 3.3, "Ir58–F72": 1.9}}, {"state": "saddle 1", "is": "a saddle", "energy_eV": 0.24, "lengths_Å": {"Ir65–F72": 3.47, "Ir54–F72": 2.41, "Ir58–F72": 2.03}, "angles_deg": {"Ir54–F72–Ir65": 89, "Ir58–F72–Ir65": 109}, "imaginary_wavenumber_per_cm": 109, "bonded_neighbours_Å": {"Ir54": "9 Ir at 2.64 to 2.73", "Ir58": "F72 2.03, 9 Ir at 2.65 to 2.75", "Ir65": "F66 1.85, F67 1.99, F68 2.00, Ir53 2.46, Ir52 2.47", "F72": "Ir58 2.03"}, "bader_charges_e": {"Ir54": 0.16, "Ir58": 0.3, "Ir65": 1.21, "F72": -0.56}, "moments_muB": {"cell": 0.77, "Ir54": 0.01, "Ir58": 0.01, "Ir65": 0.5, "F72": 0.0}, "work_function_eV": 8.02, "dipole_e_Å": -1.32}, {"state": "intermediate 1", "is": "a minimum", "energy_eV": 0.22, "lengths_Å": {"Ir65–F72": 3.4, "Ir54–F72": 2.15, "Ir58–F72": 2.16}}, {"state": "saddle 2", "is": "a saddle", "energy_eV": 0.82, "lengths_Å": {"Ir65–F72": 2.32, "Ir54–F72": 2.96, "Ir58–F72": 2.83}, "angles_deg": {"Ir54–F72–Ir65": 110, "Ir58–F72–Ir65": 135}, "imaginary_wavenumber_per_cm": 69, "bonded_neighbours_Å": {"Ir54": "9 Ir at 2.65 to 2.72", "Ir58": "9 Ir at 2.65 to 2.72", "Ir65": "F66 1.86, F67 2.00, F68 2.01, F72 2.32, Ir52 2.43, Ir53 2.59", "F72": "Ir53 2.06, Ir65 2.32"}, "bader_charges_e": {"Ir54": 0.07, "Ir58": 0.09, "Ir65": 1.37, "F72": -0.56}, "moments_muB": {"cell": 1.1, "Ir54": -0.01, "Ir58": -0.02, "Ir65": 0.87, "F72": 0.08}, "work_function_eV": 7.99, "dipole_e_Å": -1.3, "other_bonds_since_the_reactants": "Ir53–F72 formed"}, {"state": "the path's end", "is": "a minimum", "energy_eV": 0.5, "lengths_Å": {"Ir65–F72": 1.98, "Ir54–F72": 3.21, "Ir58–F72": 3.15}, "bonded_neighbours_Å": {"Ir54": "9 Ir at 2.65 to 2.72", "Ir58": "9 Ir at 2.64 to 2.72", "Ir65": "F66 1.86, F72 1.98, F68 2.01, F67 2.01, Ir52 2.54, Ir53 2.66", "F72": "Ir65 1.98, Ir53 2.14"}, "bader_charges_e": {"Ir54": 0.05, "Ir58": 0.06, "Ir65": 1.41, "F72": -0.56}, "work_function_eV": 7.58, "dipole_e_Å": -1.07, "other_bonds_since_the_reactants": "Ir53–F72 formed"}, {"state": "the surface after the step", "is": "a minimum", "bonded_neighbours_Å": {"Ir54": "9 Ir at 2.65 to 2.77", "Ir58": "9 Ir at 2.64 to 2.74"}, "bader_charges_e": {"Ir54": 0.03, "Ir58": 0.01}, "work_function_eV": 7.66, "dipole_e_Å": -1.12}, {"state": "the leaving gas", "is": "a molecule of IrF₄", "lengths_Å": {"Ir65–F72": 1.84}, "bonded_neighbours_Å": {"Ir65": "F67 1.84, F66 1.84, F68 1.84, F72 1.84", "F72": "Ir65 1.84"}, "bader_charges_e": {"Ir65": 2.04, "F72": -0.51}, "moments_muB": {"molecule": 3.0, "Ir65": 2.02, "F66": 0.24, "F67": 0.24, "F68": 0.24}, "homo_lumo_gap_eV": {"r²SCAN+rVV10": 1.8}}]}, "structures": {"about": "Positions in Å of the reacting groups and the atoms that hold them, with the vacuum along +z. The minima and saddles are r²SCAN+rVV10's. The slab is periodic in its plane, so two bonded atoms may be printed a cell apart.", "the path's start": "Ir49 0.01 6.28 12.58; Ir52 1.33 3.91 12.61; Ir53 2.68 6.31 12.61; Ir54 1.35 8.62 12.53; Ir56 4.07 3.90 12.58; Ir58 4.04 8.61 12.59; Ir65 2.06 5.09 14.65; F66 2.01 5.13 16.50; F67 3.78 4.08 14.65; F68 0.34 6.11 14.66; F72 4.00 8.61 14.49", "saddle 1": "Ir49 0.00 6.28 12.58; Ir52 1.32 3.90 12.61; Ir53 2.68 6.25 12.57; Ir54 1.36 8.64 12.56; Ir56 4.07 3.89 12.59; Ir58 4.02 8.61 12.56; Ir65 2.06 5.08 14.65; F66 2.02 5.14 16.50; F67 3.77 4.07 14.65; F68 0.35 6.13 14.65; F72 3.01 8.40 14.31", "saddle 2": "Ir49 0.00 6.28 12.59; Ir52 1.33 3.90 12.59; Ir53 2.70 6.34 12.65; Ir54 1.35 8.64 12.53; Ir56 4.07 3.90 12.59; Ir58 4.06 8.63 12.53; Ir65 1.96 4.94 14.69; F66 1.68 4.54 16.49; F67 3.73 4.01 14.66; F68 0.26 6.01 14.65; F72 2.83 7.08 14.56", "the path's end": "Ir49 0.00 6.27 12.59; Ir52 1.35 3.91 12.56; Ir53 2.70 6.28 12.63; Ir54 1.37 8.63 12.53; Ir56 4.06 3.89 12.60; Ir58 4.04 8.63 12.52; Ir65 1.93 4.96 14.80; F66 1.17 3.48 15.63; F67 3.71 4.03 14.68; F68 0.23 6.02 14.68; F72 2.78 6.75 14.72"}, "notes_on_the_results": {"doubts": ["The program warned of the electronic state or energy of the surface after the step (unconfirmed state)."]}, "run_times": ["search for an adatom's site with the learned potential PET-MAD and D3(BJ), 2 runs (77 atoms): 732 to 971 s each on 16 vCPUs (AMD EPYC, Intel Xeon).", "r²SCAN+rVV10 relaxation, with the learned potential PET-MAD choosing the steps, 15 runs (72 to 77 atoms): 222 to 3,860 s each on 16 vCPUs (AMD EPYC, AMD EPYC 9755, Intel Xeon, Intel Xeon Platinum 8259CL).", "r²SCAN+rVV10 single point, with a search for lower electronic states, 22 runs (72 to 77 atoms): 938 to 4,031 s each on 16 vCPUs (AMD EPYC, AMD EPYC 9755, Intel Xeon, Intel Xeon Platinum 8375C).", "r²SCAN+rVV10 relaxations of a molecule in the DFT code, from several shapes and spins (5 atoms): 1,435 s on 8 vCPUs (AMD EPYC).", "starts for a second search with the learned potential PET-MAD and D3(BJ), 2 runs (77 atoms): 187 to 233 s each on 8 vCPUs (AMD EPYC).", "searches for saddles and their ends with a learned potential, and not DFT, 7 runs (77 atoms): 28 to 121 s each on one shared H100.", "single points on a second search's paths with the learned potential PET-MAD and D3(BJ), 2 runs (77 atoms): 39 to 77 s each on 4 vCPUs (AMD EPYC, Intel Xeon).", "search for the step's paths with the learned potential PET-MAD and D3(BJ), 2 runs (77 atoms): 1,400 to 2,047 s each on 16 vCPUs (AMD EPYC).", "r²SCAN+rVV10 search for saddles and their ends in the DFT code, with the learned potential PET-MAD choosing the steps, 2 runs (77 atoms): 18,202 to 32,761 s each on 16 vCPUs (AMD EPYC 9755, Intel Xeon).", "relaxations with the learned potential PET-MAD and D3(BJ) (72 atoms): 326 s on 8 vCPUs (AMD EPYC).", "r²SCAN+rVV10 relaxation of a molecule in the DFT code, with the learned potential PET-MAD choosing the steps, 2 runs (5 atoms): 65 to 135 s each on 8 vCPUs (AMD EPYC, Intel Xeon).", "r²SCAN+rVV10 single point of a molecule in the DFT code, with a search for lower electronic states, 2 runs (5 atoms): 39 to 45 s each on 8 vCPUs (AMD EPYC, Intel Xeon).", "rev-vdW-DF2 single point of a molecule in the DFT code, with a search for lower electronic states (5 atoms): 52 s on 8 vCPUs (AMD EPYC).", "RPBE single point of a molecule in the DFT code, with a search for lower electronic states (5 atoms): 20 s on 8 vCPUs (AMD EPYC).", "rev-vdW-DF2 single point, with a search for lower electronic states, 2 runs (77 atoms): 563 to 732 s each on 16 vCPUs (AMD EPYC 9755).", "RPBE single point, with a search for lower electronic states, 2 runs (77 atoms): 623 to 708 s each on 16 vCPUs (AMD EPYC 9755).", "rev-vdW-DF2 single points on 3 structures in the DFT code, with a search for lower electronic states, 2 runs (77 atoms): 2,227 to 2,372 s each on 16 vCPUs (AMD EPYC 9755, Intel Xeon Platinum 8488C).", "RPBE single points on 3 structures in the DFT code, with a search for lower electronic states, 2 runs (77 atoms): 2,155 to 4,117 s each on 16 vCPUs (AMD EPYC 9755).", "r²SCAN+rVV10 force constants by finite differences in the DFT code, 6 runs (72 to 77 atoms): 1,462 to 8,098 s each on 16 vCPUs (AMD EPYC, AMD EPYC 9755, Intel Xeon, Intel Xeon 6975P-C, Intel Xeon Platinum 8259CL, Intel Xeon Platinum 8375C).", "r²SCAN+rVV10 force constants by finite differences in the DFT code (5 atoms): 299 s on 8 vCPUs (AMD EPYC).", "search for paths from an adatom's other sides with the learned potential PET-MAD and D3(BJ) (77 atoms): 908 s on 16 vCPUs (Intel Xeon).", "relaxations with a learned potential, and not DFT (77 atoms): 1 s on one shared H100.", "r²SCAN+rVV10 rough relaxation of a proposed saddle across its mode in the DFT code, with the learned potential PET-MAD choosing the steps, 2 runs (77 atoms): 1,802 to 2,155 s each on 16 vCPUs (AMD EPYC 9755, Intel Xeon Platinum 8488C).", "r²SCAN+rVV10 rough relaxation of a proposed minimum in the DFT code, with the learned potential PET-MAD choosing the steps (77 atoms): 2,280 s on 16 vCPUs (AMD EPYC 9755)."]}